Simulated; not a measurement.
{"formula": "Cs2MgGeBr6", "space_group": "Fm-3m", "property": "refractive index and optical absorption", "method": {"name": "r²SCAN+rVV10 by independent particles, moved to HSE06's gap, without excitons, local fields, phonons or spin–orbit coupling", "program": "dft", "known_error": "In our tests on 54 crystals with direct gaps over 1.2 eV, it missed the refractive index measured below the gap by 3% on average, while Abbe numbers were about a quarter too high, and absorption near the edge was often only half the measured."}, "notes": ["The onsets share the error of HSE06's gap. In our tests on 31 oxides and halides of Zn, Cd, Ga, In, Ge, Sn or Sb, HSE06's gap was nearly always narrower than the measured one, by 0.55 eV on average.", "The remaining notes are on the crystal's structure and ground state.", "The gap of a halide in r²SCAN+rVV10 is typically 25 to 35% too narrow, by our tests."], "values": {"refractive_index_at_long_wavelengths": 2.01, "electronic_permittivity": 4.05, "refractive_index_at_589_nm": 2.1, "abbe_number": 14, "onset_of_direct_absorption_at_1_per_μm_eV": 3.57, "onset_above_band_gap_eV": 0.45, "onset_of_direct_absorption_at_10_per_μm_eV": 3.67, "direct_absorption_at_589_nm_per_μm": 0, "efficiency_of_an_ideal_solar_cell_0.5_μm_thick_by_direct_absorption_percent": 0.9}, "structure": {"cell": {"a": 10.871}, "sites": [["Cs", "8c", 0.25, 0.25, 0.25], ["Mg", "4a", 0, 0, 0], ["Ge", "4b", 0.5, 0.5, 0.5], ["Br", "24e", 0.2453, 0, 0]], "relaxed_in": "r²SCAN+rVV10", "starting_structure": "a calculated one from the Alexandria database"}, "ground_state": {"method": "r²SCAN+rVV10", "program": "dft", "energy_above_hull_meV_per_atom": 34, "magnetic_order": "none"}, "notes_on_the_results": {"notes": ["Every transition is moved up by 0.44 eV, which makes the least direct gap 3.57 eV, as in HSE06. The band gap in HSE06 is 3.12 eV, and without phonons nothing is absorbed between the two.", "The transition across r²SCAN+rVV10's least direct gap, at L, is allowed: its Kane energy 2|p|²/m is 2.33 eV, as a mean over polarisations.", "Up to 11 eV, the mean ε₂, smoothed by 0.1 eV, has peaks of 4.8 at 4.8 eV, 4.6 at 6.0 eV and 5.7 at 8.3 eV.", "Sunlight (AM1.5G) offers 1.3 mA/cm² above the band gap of 3.12 eV, of which a film 500 nm thick on a mirror, with no reflection at its front, absorbs 0.3 by direct transitions. With only the radiative loss of a perfect absorber with that gap, a film's efficiency would be 0.9%. With so indirect a gap a real film also absorbs with a phonon's help, as silicon does, and could be far more efficient."]}, "run_times": {"this_property": ["HSE06 single point with band energies (10 atoms, 3×3×3 k-mesh, bands at 3 k-points): 18 s on 16 vCPUs (Intel Xeon).", "r²SCAN+rVV10 single point with independent-particle optics (10 atoms, 4×4×4 k-mesh, 98 bands, k·p interpolation between the k-points): 37 s on 4 vCPUs (Intel Xeon).", "r²SCAN+rVV10 single point with independent-particle optics (10 atoms, 4×4×4 k-mesh, 1 k-point for the optics, 24 empty bands): 25 s on 4 vCPUs (Intel Xeon).", "Together these used 8.9 vCPU-minutes."]}}